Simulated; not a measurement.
{"material": "amorphous Al₅₄Hf₂₅Si₂₁ oxide", "family": "amorphous high-κ oxides", "design": {"base": "Al", "second": "Si", "second_percent": 21, "third": "Hf", "third_percent": 25, "fourth": null, "fourth_percent": 0, "nitrogen": 0}, "nominal_atomic_percent": {"Al": 19.78, "Hf": 9.16, "O": 63.37, "Si": 7.69}, "method": "One cell of this glass, which learned potentials quenched from the melt and DFT then relaxed. One cell's values scatter about the glass's. Springs kept the hot anions from pairing. So fast a quench leaves more disorder than a real glass has, and the composition may really crystallise or unmix. VASP then calculated the cells in r²SCAN+rVV10 at one k-point, without spin. A cell counts as relaxed if no force is over 0.15 eV/Å. A learned potential proposes how the ions follow a strain or a field, and directions in which it slides are pinned. That can leave one cell's modulus a fifth too high. The moduli are Voigt's averages, an upper bound. Neighbours are counted within 1.32 times the cation's usual distance to its three nearest anions, and their means are over the cations. The mean bond length averages each kind of bond's median. The formation energy is from the elements' crystals and molecules, whose runs had their own cutoff and k-meshes, with no correction. The electrons' responses are plain r²SCAN's. The spectrum is of independent electrons on a finer mesh, with the empty bands raised by HSE06's shift. Tauc's line is fitted where α is 30,000 to 200,000 per cm, and no gap is given where it ends well below the cells' lowest transitions. The index is at 633 nm, from ε∞ in a finite field, with that spectrum's dispersion.", "check_against_measurements": {"summary": "Against measurements on dense films and bulk glasses of oxides and oxynitrides, this method's mean error, and its root-mean-square error in a change, were: density 1% low and 5% (45 cases); Young's modulus 18% low and 21% (29 cases); index 1% high and 3% (34 cases); dielectric constant κ 3% low and 37% (76 cases); Tauc gap 13% low and 23% (31 cases, and 1 with no value). Over amorphous materials of all sorts, they were 1% high and 2% for 50 bond lengths, and 1% high and 13% for 53 coordination numbers. No formation energy or thermal conductivity was compared.", "properties": {"density": {"bar": "met", "least_change_taken_as_resolved": "12%"}, "Young's modulus": {"bar": "missed, with an error in a change of 21% (23% among films), against a bar of 11% and 64% for predicting no change", "least_change_taken_as_resolved": "26%"}, "refractive index": {"bar": "missed, with an error in a change of 4.1% among films, against a bar of 3.5% and 19% for predicting no change", "least_change_taken_as_resolved": "7%"}, "dielectric constant κ": {"bar": "missed, with an error in a change of 37% (45% among films), against a bar of 15% and 90% for predicting no change", "least_change_taken_as_resolved": "57%"}, "Tauc gap": {"bar": "missed, with an error in a change of 23%, against a bar of 9% and 39% for predicting no change", "least_change_taken_as_resolved": "26%"}, "mean bond length": {"bar": "missed, with an error in a change of 2.7% among films, against a bar of 2% and 22% for predicting no change", "least_change_taken_as_resolved": "4%"}, "mean coordination number": {"bar": "missed, with an error in a change of 13% (15% among films), against a bar of 10% and 69% for predicting no change", "least_change_taken_as_resolved": "17%"}}}, "atoms_in_the_cell": {"Al": 20, "Hf": 9, "O": 64, "Si": 8}, "density_g_per_cm3": 4.748, "youngs_modulus_gpa": 136.503, "mean_coordination": 4.865, "mean_bond_length_angstrom": 1.874, "formation_energy_ev_per_atom": -3.261, "bulk_modulus_gpa": 112.522, "shear_modulus_gpa": 52.589, "failures": [], "structure_from_the_learned_potential": {"cubic_cell_side_angstrom": 10.646, "positions_angstrom": {"Al": [[2.901, 7.102, 4.72], [1.279, 10.15, 4.243], [10.212, 0.243, 6.569], [5.243, 4.152, 4.473], [1.403, 9.686, 9.483], [0.207, 4.33, 8.864], [6.859, 6.712, 5.281], [2.949, 1.173, 5.972], [10.197, 2.397, 3.459], [9.317, 3.187, 6.606], [10.067, 9.728, 2.528], [5.254, 6.63, 2.7], [4.714, 1.724, 8.935], [5.879, 9.795, 6.067], [5.063, 6.191, 10.43], [2.899, 3.55, 7.393], [8.327, 9.18, 8.3], [8.285, 7.236, 2.437], [2.93, 9.073, 6.526], [9.785, 1.455, 9.354]], "Hf": [[7.673, 5.986, 8.176], [8.197, 4.108, 0.262], [9.885, 7.065, 10.519], [8.844, 8.601, 5.225], [2.84, 8.49, 1.713], [1.826, 2.33, 10.501], [4.307, 9.049, 9.505], [4.32, 3.413, 1.474], [6.461, 9.828, 2.85]], "O": [[8.538, 5.83, 1.239], [0.265, 8.475, 9.768], [2.143, 5.565, 4.813], [8.227, 7.068, 6.566], [1.32, 0.239, 6.111], [0.777, 5.644, 9.985], [9.75, 1.661, 7.567], [6.337, 0.231, 4.722], [10.461, 3.023, 10.112], [3.801, 7.446, 6.314], [4.621, 7.849, 0.475], [6.59, 5.345, 9.864], [7.684, 1.301, 3.203], [6.809, 9.458, 7.486], [8.335, 9.327, 3.247], [4.252, 9.988, 2.447], [3.573, 5.124, 7.408], [9.668, 8.051, 1.621], [0.918, 3.467, 3.609], [2.735, 9.612, 0.003], [7.783, 4.087, 7.098], [2.824, 0.746, 4.161], [1.356, 9.494, 2.478], [1.896, 6.794, 1.229], [6.387, 8.431, 5.018], [4.918, 7.196, 8.695], [2.551, 1.486, 1.603], [2.596, 9.137, 8.232], [6.902, 10.447, 1.002], [4.853, 1.82, 2.598], [8.28, 1.947, 10.397], [4.155, 10.305, 6.28], [9.123, 2.517, 4.946], [7.188, 1.804, 6.342], [2.229, 8.712, 4.983], [3.519, 1.859, 7.592], [3.681, 3.914, 3.564], [8.33, 7.646, 9.257], [8.703, 10.469, 9.458], [10.513, 8.952, 4.363], [5.212, 3.491, 6.059], [9.715, 9.301, 7.176], [8.815, 0.08, 5.432], [5.025, 5.366, 1.494], [3.927, 2.528, 10.316], [9.133, 5.111, 9.33], [6.579, 3.24, 1.302], [9.562, 0.157, 1.19], [0.841, 0.716, 9.553], [6.011, 6.022, 6.8], [2.226, 4.067, 1.012], [10.506, 4.277, 7.166], [0.032, 0.702, 3.513], [3.754, 7.378, 3.211], [6.744, 3.565, 3.876], [6.541, 7.76, 2.291], [1.845, 3.495, 8.797], [8.973, 3.222, 2.228], [5.091, 0.113, 9.362], [5.611, 5.865, 4.268], [3.485, 5.557, 10.051], [5.992, 2.781, 8.481], [8.306, 6.804, 4.14], [2.433, 3.028, 5.721]], "Si": [[2.147, 5.542, 0.25], [6.456, 3.078, 6.994], [3.571, 0.826, 2.698], [8.237, 0.37, 0.322], [4.516, 6.372, 7.339], [7.757, 1.212, 4.917], [7.427, 2.827, 2.659], [2.19, 4.017, 4.381]]}}, "structure_relaxed_by_dft": {"cubic_cell_side_angstrom": 10.589, "positions_angstrom": {"Al": [[2.893, 7.068, 4.687], [1.283, 10.105, 4.206], [10.165, 0.241, 6.533], [5.207, 4.12, 4.451], [1.408, 9.637, 9.427], [0.197, 4.311, 8.805], [6.827, 6.664, 5.246], [2.946, 1.171, 5.955], [10.132, 2.388, 3.43], [9.28, 3.193, 6.553], [10.016, 9.681, 2.513], [5.234, 6.592, 2.677], [4.7, 1.727, 8.898], [5.838, 9.735, 6.037], [5.034, 6.154, 10.377], [2.852, 3.529, 7.366], [8.284, 9.116, 8.254], [8.258, 7.185, 2.412], [2.881, 9.045, 6.482], [9.721, 1.44, 9.297]], "Hf": [[7.6, 5.969, 8.145], [8.183, 4.057, 0.24], [9.84, 7.019, 10.463], [8.809, 8.54, 5.194], [2.827, 8.451, 1.692], [1.789, 2.315, 10.478], [4.313, 9.01, 9.445], [4.299, 3.378, 1.464], [6.422, 9.767, 2.856]], "O": [[8.52, 5.785, 1.227], [0.27, 8.427, 9.699], [2.128, 5.54, 4.791], [8.177, 7.034, 6.539], [1.334, 0.212, 6.1], [0.769, 5.614, 9.913], [9.706, 1.671, 7.514], [6.287, 0.241, 4.703], [10.357, 3.022, 10.078], [3.777, 7.421, 6.274], [4.592, 7.808, 0.48], [6.546, 5.31, 9.822], [7.641, 1.275, 3.172], [6.757, 9.379, 7.456], [8.296, 9.27, 3.232], [4.235, 9.92, 2.457], [3.525, 5.098, 7.376], [9.625, 8.02, 1.605], [0.899, 3.456, 3.574], [2.742, 9.591, 10.587], [7.751, 4.081, 7.04], [2.82, 0.752, 4.156], [1.351, 9.48, 2.437], [1.84, 6.772, 1.227], [6.357, 8.389, 4.972], [4.914, 7.152, 8.65], [2.56, 1.504, 1.624], [2.592, 9.077, 8.191], [6.853, 10.358, 0.99], [4.871, 1.798, 2.598], [8.2, 1.93, 10.327], [4.13, 10.257, 6.251], [9.061, 2.507, 4.91], [7.147, 1.779, 6.332], [2.229, 8.673, 4.922], [3.506, 1.854, 7.565], [3.654, 3.867, 3.542], [8.265, 7.608, 9.23], [8.661, 10.412, 9.396], [10.474, 8.9, 4.322], [5.172, 3.461, 6.033], [9.674, 9.24, 7.137], [8.764, 0.07, 5.408], [4.985, 5.328, 1.487], [3.886, 2.505, 10.26], [9.082, 5.083, 9.251], [6.535, 3.226, 1.281], [9.508, 0.182, 1.183], [0.827, 0.716, 9.495], [5.967, 5.975, 6.747], [2.193, 4.048, 1.022], [10.485, 4.272, 7.099], [0.032, 0.707, 3.51], [3.733, 7.327, 3.176], [6.714, 3.54, 3.863], [6.522, 7.703, 2.263], [1.814, 3.457, 8.77], [8.926, 3.193, 2.203], [5.109, 0.128, 9.317], [5.573, 5.828, 4.242], [3.457, 5.529, 9.998], [5.976, 2.797, 8.464], [8.268, 6.746, 4.112], [2.404, 3.002, 5.695]], "Si": [[2.12, 5.516, 0.257], [6.427, 3.067, 6.966], [3.577, 0.822, 2.705], [8.176, 0.357, 0.314], [4.477, 6.338, 7.294], [7.712, 1.211, 4.894], [7.374, 2.8, 2.633], [2.168, 3.994, 4.358]]}}, "run_times": ["melt and quench on the learned potential PET-MAD-S 1.6 (with VASP's single points, to correct its pressure), 6 runs (101 atoms): 3,463 to 6,765 s each on 4 vCPUs (AMD EPYC, Intel Xeon).", "r²SCAN+rVV10 relaxation in VASP, 6 runs (101 atoms): 186 to 276 s each on 16 vCPUs (AMD EPYC, Intel Xeon).", "r²SCAN response to a field in VASP, 4 runs (101 atoms): 1,013 to 1,262 s each on 16 vCPUs (AMD EPYC).", "r²SCAN+rVV10 force constants in VASP, 4 runs (101 atoms): 385 to 660 s each on 16 vCPUs (AMD EPYC, Intel Xeon).", "r²SCAN+rVV10 elastic constants in VASP, 6 runs (101 atoms): 467 to 1,251 s each on 16 vCPUs (AMD EPYC, Intel Xeon).", "HSE06 levels in VASP, 4 runs (101 atoms): 160 to 242 s each on 16 vCPUs (AMD EPYC).", "r²SCAN optical spectrum in VASP, 4 runs (101 atoms): 372 to 885 s each on 16 vCPUs (AMD EPYC, Intel Xeon)."]}